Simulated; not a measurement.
{"formula": "BiGaRuO6", "space_group": "P4_2nm", "property": "magnetic ordering temperature, exchange couplings and magnons", "method": {"name": "r²SCAN fit to collinear orders' energies, with a classical Monte Carlo", "program": "The DFT code and UppASD 6.0.2", "known_error": "On insulators in our tests, it came within a quarter of the measured ordering temperature for 8 of 17, and was mostly too high."}, "notes": ["The couplings are from the energies of collinear orders, with the relaxed crystal held. 12 runs were made, in cells of up to 36 atoms. The k-meshes have 50 to 100 points.", "The magnons are from linear spin-wave theory without anisotropy.", "The Curie–Weiss temperature is much rougher than an ordering temperature, and can have the wrong sign where couplings compete.", "A coupling's neighbours are the number of such pairs that an atom of its first site has, on average.", "With the same couplings, quantum spins S would have mean-field and Curie–Weiss temperatures (S + 1)/S times as large as these classical ones.", "The values leave out spin–orbit coupling.", "The remaining notes are on the crystal's structure and ground state.", "The magnetic orders were compared without spin–orbit coupling, which is strong on Ru, and can change which is lowest.", "r²SCAN can choose the wrong magnetic order, or give one to a crystal that really has none."], "caution": "Some of these results are doubtful; see the notes after them.", "values": {"neel_temperature_K": 60, "mean_field_temperature_K": 84, "curie_weiss_temperature_K": -40, "model_keeps_the_order": true, "magnon_bandwidth_meV": 36, "fastest_magnon_speed_km_per_s": 12, "slowest_magnon_speed_km_per_s": 5.6, "mean_spins_with_what_they_induce_μB": {"Ru": 2.0}, "chief_couplings": [{"pair": "Ru–Ru", "distance_Å": 4.68, "neighbours": 4, "spins": "opposed", "J_meV": -2.08}, {"pair": "Ru–Ru", "distance_Å": 5.78, "neighbours": 4, "spins": "parallel", "J_meV": 2.59}, {"pair": "Ru–Ru", "distance_Å": 5.78, "neighbours": 4, "spins": "opposed", "J_meV": -1.92}, {"pair": "Ru–Ru", "distance_Å": 6.62, "neighbours": 2, "spins": "parallel", "J_meV": -2.34}]}, "structure": {"cell": {"a": 4.68, "c": 9.48}, "sites": [["Bi", "2a", 0, 0, 0], ["Ga", "2a", 0, 0, 0.3314], ["Ru", "2a", 0, 0, 0.6664], ["O", "4c", 0.1785, 0.1785, 0.498], ["O", "4c", 0.1974, 0.1974, 0.8185], ["O", "4c", 0.2023, 0.2023, 0.1757]], "relaxed_in": "r²SCAN", "starting_structure": "a calculated one from the Alexandria database"}, "ground_state": {"method": "r²SCAN", "program": "dft", "energy_above_hull_meV_per_atom": 42, "magnetic_order": "antiferromagnetic"}, "notes_on_the_results": {"notes": ["They are fitted to E = −Σ J e·e over pairs of unit vectors, so a positive J favours parallel spins. There are 4 couplings, out to 6.6 Å, which take in those of longer bonds. The fit has no separate term for one bond within that reach, at 6.62 Å, so its coupling is either missing or taken in by others. The fit misses the energies by 0.61 meV per spin, where those energies span 18 meV per spin. So large a misfit could hide weak couplings that matter, so the results are rough.", "All of one atom's couplings add up to: Ru +21.7 meV. In such a sum each counts as positive where it favours this order. In the model, parallel spins lie 16 meV per spin above this order, with the structure held.", "In the model this order is stable against every small turn, so no spiral, canting or other order lies lower.", "The remaining notes are on the crystal's structure and ground state.", "The ground state's band edges weren't searched for again with spin–orbit coupling, so its gap with that may be too wide.", "Without a U, the gap in r²SCAN of a compound with moments on an open d shell can be several times too narrow."]}, "run_times": {"this_property": ["r²SCAN single point, 10 runs (36 atoms, spin-polarised): from 11 s (75 k-points) to 31 s (54 k-points) on 16 vCPUs, summing to 3.1 min.", "r²SCAN single point, 2 runs (18 atoms, 100 k-points, spin-polarised): 27 to 34 s each on 4 vCPUs (AMD EPYC).", "UppASD, classical Heisenberg Monte Carlo temperature scan with the model's ground state and spin waves (4 spins and 28 couplings per cell, supercells of some thousands of spins): 13 s on 16 vCPUs (Intel Xeon).", "Together these used 58 vCPU-minutes."]}}